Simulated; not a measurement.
{"formula": "Nb2P4O15", "space_group": "P2_1", "property": "Seebeck coefficient against doping and temperature", "of": {"carriers": "electrons"}, "method": {"name": "Boltzmann equation at a constant relaxation time, on r²SCAN's bands with spin–orbit coupling", "program": "The DFT code and BoltzTraP2 26.3.1", "known_error": "In our only tests with gaps over 1 eV in r²SCAN, on three oxides and TiCoSb, whose gaps reach 2.2 eV, it fell short of all 14 measured coefficients, typically by a third. Our checks add no k-points between the lines that a note describes, so a value can occasionally be off by several times what they show, above all where many bands cross near an edge, as in a supercell."}, "notes": ["Each mass is that of one parabolic band with as many electrons and the same conductivity or Seebeck coefficient.", "The values without an axis are for grains of all orientations side by side. In so low a symmetry the axes are the conductivity's principal ones, which are found anew at each doping and temperature.", "While one sign of carrier conducts, the coefficient depends on how the relaxation time changes with energy, and not on its length. The second set of values has scattering in proportion to the density of states, which in doped crystals missed measurements by more, nearly always falling short, and sometimes had the wrong sign.", "The highest power factor is sought among the dopings of 10¹⁷ to 10²¹ per cm³ that give the coefficient the carriers' own sign, and leave the Fermi level within 0.5 eV of the gap.", "Doping only moves the Fermi level in the static crystal's bands, which is crude at 10²¹ per cm³. Phonon drag and polarons are left out, and whether the crystal can be so doped or so heated isn't calculated.", "The remaining notes are on the crystal's structure and ground state.", "In a wide-gap oxide of Ti, V, Nb, Ta, Mo or W, the gap in r²SCAN is typically 0 to 15% below the measured edge of absorption, by our tests."], "caution": "Some of these results are doubtful; see the notes after them.", "structure": {"cell": {"a": 8.435, "b": 6.649, "c": 10.951, "beta": 105.79}, "sites": [["Nb", "2a", 0.1961, 0, 0.4017], ["Nb", "2a", 0.2158, 0.9766, 0.8975], ["P", "2a", 0.1732, 0.6731, 0.1432], ["P", "2a", 0.1901, 0.2971, 0.6577], ["P", "2a", 0.413, 0.6149, 0.6113], ["P", "2a", 0.4163, 0.3512, 0.1456], ["O", "2a", 0.0153, 0.5566, 0.094], ["O", "2a", 0.0355, 0.4152, 0.5983], ["O", "2a", 0.1606, 0.2149, 0.3159], ["O", "2a", 0.1707, 0.809, 0.7769], ["O", "2a", 0.1735, 0.809, 0.2534], ["O", "2a", 0.1993, 0.2271, 0.7909], ["O", "2a", 0.2193, 0.1273, 0.5739], ["O", "2a", 0.2218, 0.7826, 0.0376], ["O", "2a", 0.2815, 0.7108, 0.5113], ["O", "2a", 0.3089, 0.1986, 0.0661], ["O", "2a", 0.319, 0.5193, 0.1975], ["O", "2a", 0.3451, 0.4425, 0.6823], ["O", "2a", 0.4463, 0.0215, 0.4294], ["O", "2a", 0.464, 0.957, 0.9143], ["O", "2a", 0.4818, 0.7692, 0.7213]], "relaxed_in": "r²SCAN", "starting_structure": "a calculated one from the Materials Project"}, "values": {"net_doping_per_cm3": [1e+18, 1e+19, 1e+20, 1e+21], "seebeck_coefficient_microvolt_per_K": {"300 K": [-672, -474, -276, -76], "600 K": [-718, -519, -320, -116], "900 K": [-739, -540, -341, -136]}, "seebeck_coefficient_with_scattering_by_density_of_states_microvolt_per_K": {"300 K": [-628, -430, -235, -53], "600 K": [-696, -497, -299, -99], "900 K": [-724, -526, -327, -124]}, "seebeck_coefficient_by_axis_microvolt_per_K": {"best conducting": {"300 K": [-666, -468, -269, -58], "600 K": [-708, -509, -310, -104], "900 K": [-731, -533, -334, -128]}, "second": {"300 K": [-699, -501, -304, -108], "600 K": [-737, -539, -340, -133], "900 K": [-751, -552, -353, -145]}, "third": {"300 K": [-609, -411, -211, -1], "600 K": [-668, -470, -270, -64], "900 K": [-711, -513, -314, -118]}}, "conductivity_over_relaxation_time_1e18_per_ohm_m_s": {"300 K": [0.0038, 0.037, 0.36, 2.6], "600 K": [0.0021, 0.021, 0.2, 1.6], "900 K": [0.0014, 0.013, 0.13, 1.1]}, "conductivity_over_relaxation_time_by_axis_1e18_per_ohm_m_s": {"best conducting": {"300 K": [0.0066, 0.066, 0.64, 4.3], "600 K": [0.0034, 0.034, 0.33, 2.4], "900 K": [0.0021, 0.021, 0.21, 1.6]}, "second": {"300 K": [0.0037, 0.037, 0.37, 3.2], "600 K": [0.0025, 0.025, 0.25, 2.1], "900 K": [0.0018, 0.018, 0.17, 1.5]}, "third": {"300 K": [0.00092, 0.0091, 0.082, 0.31], "600 K": [0.00032, 0.0032, 0.03, 0.17], "900 K": [0.00017, 0.0017, 0.017, 0.11]}}, "fermi_level_above_the_conduction_band_bottom_eV": {"300 K": [-0.15, -0.09, -0.03, 0.05], "600 K": [-0.36, -0.24, -0.12, 0.02], "900 K": [-0.58, -0.4, -0.22, -0.02]}, "conductivity_mass_in_electron_masses": {"300 K": [7.5, 7.5, 7.8, 11], "600 K": [14, 14, 14, 18], "900 K": [21, 21, 21, 26]}, "seebeck_mass_in_electron_masses": {"300 K": [4.0, 4.0, 3.9, 2.6], "600 K": [2.8, 2.8, 2.8, 2.2], "900 K": [2.2, 2.2, 2.2, 1.8]}, "highest_power_factor_over_relaxation_time_1e10_W_per_m_K2_s": {"300 K": 3.4, "600 K": 2.9, "900 K": 2.4}, "doping_at_that_power_factor_per_cm3": {"300 K": 3e+20, "600 K": 4e+20, "900 K": 5e+20}, "seebeck_coefficient_at_that_power_factor_microvolt_per_K": {"300 K": -191, "600 K": -199, "900 K": -203}, "gap_of_these_bands_eV": 4.11}, "ground_state": {"method": "r²SCAN", "program": "dft", "energy_above_hull_meV_per_atom": 15, "magnetic_order": "none"}, "notes_on_the_results": {"notes": ["The electrons are so heavy that they may hop rather than move in bands, which the calculation assumes.", "The bands have a gap of 4.11 eV, against a gap of 4.12 eV without spin–orbit coupling.", "Within 0.3 eV of their bottom, the conduction bands have minima at Γ (one valley) and at the zone-boundary point k = (0.5, 0.5, 0) (one valley, 0.13 eV higher). Here k is in the reciprocal axes of the conventional cell. Valleys with a barrier of under 15 meV between them count as one. Where two bands cross, the interpolation can make the crossing look like a valley.", "The sums count the calculated bands' states within 1.2 eV of the band edges, with BoltzTraP2's limit on the Fermi function's argument (fd._FD_XMAX) set to 60. For the second set, our script finds the mean squared velocity at each energy in bins of 0.005 meV, on up to eight randomly shifted k-meshes.", "BoltzTraP2 interpolated the bands from 146 k-points that symmetry leaves distinct, and misses further points near the edges by about 2 meV. The crystal's lattice planes lie up to 10.5 Å apart, so each k-point near a band edge was put on a line of 12 across the zone, at right angles to those planes. As a check, the sums were repeated with lines of half as many, and with a Fourier series that is smoother from one line to the next, each time with other random shifts. That changes the given tables of Seebeck coefficients and conductivities by 3% or less, with a coefficient's size taken as at least 86 μV/K and at most 500.", "The remaining notes are on the crystal's structure and ground state.", "The crystal's relaxation began in space group P1 with 42 atoms in the primitive cell, and ended within 0.03 Å of the higher symmetry of space group P2_1."]}, "run_times": {"this_property": ["r²SCAN+SOC single point with band energies, 2 runs (42 atoms, 18 k-points): 59 s (bands at 28 k-points) and 3.1 min (bands at 37 k-points) on 16 vCPUs.", "r²SCAN+SOC single point with band energies (42 atoms, 18 k-points, bands at 115 k-points): 3.1 min on 16 vCPUs (Intel Xeon).", "BoltzTraP2, band interpolation and Boltzmann transport, 3 runs (42 atoms, 60 bands): from 46 s (74 irreducible k-points) to 51 s (146 irreducible k-points) on 4 vCPUs (AMD EPYC), summing to 2.4 min.", "BoltzTraP2, band interpolation and search for valleys (42 atoms, 60 bands, 37 irreducible k-points): 2 s on 4 vCPUs (AMD EPYC).", "Together these used 2.1 vCPU-hours."]}}